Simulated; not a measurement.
{"series": "Knocking Al, kicked with any ligands of its own, off amorphous Al₂O₃, along the normal", "what_changes": "the face and its ending, and with them the slab", "about": "These values are gathered from the members' own records, and the series may have further members that aren't given here. A pair of members is compared in the methods that have both. The methods disagree on it if two put it in opposite orders, each by more than any stated margin, and it's otherwise too close to tell if one is within that margin. Signs are counted likewise. A percentage is null where the mean size is within the margin. Agreement between methods doesn't show that they're right.", "quantities": [{"quantity": "the least kick that takes it off, in eV", "methods_and_checks": ["Molecular dynamics in r²SCAN in VASP, on few k-points, with each threshold found to within 3%. Where surfaces are compared, each has one site, chosen for its few bonds to the host, and beside a foreign atom if any is. It needn't be the easiest site. A group's atoms all get the same velocity, and the threshold for a recoil of just one of them could be quite different. A sample was searched again in other functionals. Three thresholds in r²SCAN were checked against electron-beam damage. A threshold's largest part is the energy to free an atom, which was checked by 24 elements' cohesive energies, without zero-point or spin–orbit terms. In r²SCAN those are a mean of 0.36 eV (6%) off, and the differences between elements 0.51 eV (25%), of which 94% have the right sign. The three thresholds meet the marks that were set beforehand, and those differences miss theirs, of 20%. Neither check has a surface of this sort, so it's unchecked."], "members": [{"member": "a rearranged form of amorphous Al₂O₃ with F: AlF from atom 80, with 3 bonds to O", "note": "Its own record lists doubts.", "r²SCAN": 17.8}, {"member": "a rearranged form of amorphous Al₂O₃ with OH: Al(OH) from atom 80, with 3 bonds to O", "note": "Al(OH)₂ leaves. Its own record lists doubts.", "r²SCAN": 16.7}, {"member": "bare amorphous Al₂O₃: Al from atom 87, with 3 bonds to O", "note": "AlO leaves.", "r²SCAN": 14.1}]}, {"quantity": "the frozen removal energy, in eV", "methods_and_checks": ["In VASP, on few k-points. The energy to take the kicked atoms far away with every atom frozen, theirs and the slab's, as single points on the r²SCAN structure. The slab and the free atoms are each neutral, and each the lowest that a few starting spins led to. The other methods start from r²SCAN's electronic states, and only rVV10 has long-range dispersion. Nothing relaxes, so it's more than a desorption energy. It can't be measured."], "members": [{"member": "a rearranged form of amorphous Al₂O₃ with F: AlF from atom 80, with 3 bonds to O", "note": "Its own record lists doubts.", "r²SCAN": 10.83, "r²SCAN+rVV10": 10.99, "PBEsol": 10.53, "RPBE": 9.38, "HSE06": 10.72}, {"member": "a rearranged form of amorphous Al₂O₃ with OH: Al(OH) from atom 80, with 3 bonds to O", "note": "Its own record lists doubts.", "r²SCAN": 12.03, "r²SCAN+rVV10": 12.23, "PBEsol": 11.48, "RPBE": 10.05, "HSE06": 12.07}, {"member": "bare amorphous Al₂O₃: Al from atom 87, with 3 bonds to O", "r²SCAN": 14.93, "r²SCAN+rVV10": 15.07, "PBEsol": 15.0, "RPBE": 13.5, "HSE06": 14.93}], "agreement": {"margin": 0.1, "all methods": {"on_each_member's_sign": {"agree": 3, "disagree": 0}, "on_each_pair's_order": {"agree": 3, "disagree": 0}}, "r²SCAN+rVV10 against r²SCAN": {"on_each_member's_sign": {"agree": 3, "disagree": 0}, "on_each_pair's_order": {"agree": 3, "disagree": 0}, "mean_difference": 0.167, "mean_absolute_difference_as_percent_of_the_mean_size": 1.3, "mean_absolute_difference_in_changes_between_members_as_percent_of_their_mean_size": 1.5}, "PBEsol against r²SCAN": {"on_each_member's_sign": {"agree": 3, "disagree": 0}, "on_each_pair's_order": {"agree": 3, "disagree": 0}, "mean_difference": -0.26, "mean_absolute_difference_as_percent_of_the_mean_size": 2.4, "mean_absolute_difference_in_changes_between_members_as_percent_of_their_mean_size": 15.1}, "RPBE against r²SCAN": {"on_each_member's_sign": {"agree": 3, "disagree": 0}, "on_each_pair's_order": {"agree": 3, "disagree": 0}, "mean_difference": -1.62, "mean_absolute_difference_as_percent_of_the_mean_size": 12.9, "mean_absolute_difference_in_changes_between_members_as_percent_of_their_mean_size": 13.4}, "HSE06 against r²SCAN": {"on_each_member's_sign": {"agree": 3, "disagree": 0}, "on_each_pair's_order": {"agree": 3, "disagree": 0}, "mean_difference": -0.0233, "mean_absolute_difference_as_percent_of_the_mean_size": 0.4, "mean_absolute_difference_in_changes_between_members_as_percent_of_their_mean_size": 3.7}}}]}